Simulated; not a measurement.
{"formula": "Gd3Al4CmO12", "space_group": "Pm", "property": "relaxed structure and formation energy", "method": {"name": "r²SCAN", "program": "dft", "known_error": "On compounds of Pa to Cm in our tests, with or without rVV10, it missed over 50 measured formation enthalpies by 0.07 to 0.08 eV per atom and 147 volumes by 2.2% on average."}, "notes": ["DFT took every step of the relaxation. No distortion of lower symmetry was looked for, except any that an order of spins or orbitals brings, so the crystal may be unstable against one.", "The values with spin–orbit coupling rest on a further run, with no atom moved and the spins started along c. All the others leave it out. With Pa to Cm we haven't tested the coupling's effect on the formation energy against measurement, and it can differ much between functionals and between programs.", "The hull is built from a list of measured and predicted phases of these elements, in the same method. Most of those were relaxed by a learned potential and then loosely by DFT, which in a few left the potential's cell as it was.", "In our tests the cohesive energies of Th to Cm missed by up to 1 eV per atom.", "The density takes Cm's mass number as 247.", "A label such as Gd1 counts that element's sites, in the structure's order.", "Our list of phases has no other structure of this formula, so none was compared.", "Nearly all the compounds of Cm from which the hull is built are copies of like elements' compounds, so a missing competing phase is likelier than usual.", "Curium has no stable isotope, so this crystal is radioactive.", "The gap in r²SCAN is typically 20 to 30% too narrow, by our tests.", "With spin–orbit coupling a gap in r²SCAN is usually too narrow, so it needn't be nearer the real one than the gap without.", "r²SCAN can choose the wrong magnetic order, or give one to a crystal that really has none."], "caution": "Some of these results are doubtful; see the notes after them.", "values": {"formation_energy_eV_per_atom": -3.551, "energy_above_hull_meV_per_atom": 2, "cohesive_energy_eV_per_atom": 6.77, "band_gap_eV": 3.91, "density_g_per_cm3": 8.11, "volume_Å3_per_atom": 10.43, "magnetic_order": "ferrimagnetic", "kind_of_order_is_decided_in_this_method": true, "net_moment_μB_per_formula_unit": 0.0, "formation_energy_with_spin_orbit_eV_per_atom": -3.547, "band_gap_with_spin_orbit_eV": 3.25, "dimensions_of_bonding": 3, "is_polar": true, "nearest_neighbours_Å": {"Al–O": 1.9, "Gd–O": 2.3, "Cm–O": 2.34}, "neighbours": {"Gd1 and Gd2": "10 O (8 at 2.30 to 2.63 and 2 at 2.96 to 2.99 Å) [2 more O at 3.11 to 3.15 Å]", "Gd3": "10 O at 2.31 to 2.98 Å [2 more O at 3.15 Å]", "Al1 and Al2": "6 O at 1.90 to 1.92 Å [AlO₆ octahedron]", "Cm": "10 O at 2.34 to 2.95 Å [2 more O at 3.13 Å]", "O1 and O2": "2 Al at 1.90 Å (156° apart) and 4 Gd (2 at 2.30 to 2.42 and 2 at 2.96 to 2.99 Å)", "O3": "2 Al at 1.92 Å (157° apart), 1 Gd at 2.31 Å and 2 Cm at 2.47 and 2.91 Å", "O4": "2 Al at 1.91 Å (158° apart), 1 Cm at 2.34 Å and 2 Gd at 2.40 and 2.96 Å", "O5": "2 Al at 1.90 and 1.91 Å (157° apart), 2 Gd at 2.35 and 2.50 Å and 1 Cm at 2.66 Å", "O6": "2 Al at 1.91 Å (157° apart) and 3 Gd (1 at 2.35, 1 at 2.49 and 1 at 2.65 Å)", "O7": "2 Al at 1.90 and 1.91 Å (156° apart), 2 Gd at 2.34 and 2.63 Å and 1 Cm at 2.53 Å", "O8": "2 Al at 1.90 and 1.91 Å (159° apart), 1 Cm at 2.37 Å and 2 Gd at 2.51 and 2.63 Å"}, "shortest_distances_of_other_pairs_Å": {"Gd–Al": 3.08, "Al–Cm": 3.11, "Gd–Cm": 3.66, "Gd–Gd": 3.67, "Al–Al": 3.71}, "lowest_mixture_of_other_formulas": [{"formula": "GdAlO3", "space_group": "Pnma", "share_of_atoms": 0.75, "formation_energy_eV_per_atom": -3.579, "structure_is_from": "the Materials Project"}, {"formula": "AlCmO3", "space_group": "R-3c", "share_of_atoms": 0.25, "formation_energy_eV_per_atom": -3.473, "structure_is_by_analogy": true}], "energy_above_that_mixture_meV_per_atom": 2}, "structure": {"cell": {"a": 5.266, "b": 7.464, "c": 5.308, "beta": 90.09}, "sites": [["Gd", "1a", 0, 0, 0], ["Gd", "1a", 0.484, 0, 0.4984], ["Gd", "1b", 0.5, 0.5, 0.4248], ["Al", "2c", 0.4914, 0.2487, 0.9618], ["Al", "2c", 0.9912, 0.2488, 0.4625], ["Cm", "1b", 0.9829, 0.5, 0.9295], ["O", "1a", 0.5655, 0, 0.9457], ["O", "1a", 0.9184, 0, 0.4489], ["O", "1b", 0.0647, 0.5, 0.4712], ["O", "1b", 0.4246, 0.5, 0.9778], ["O", "2c", 0.2092, 0.21, 0.7446], ["O", "2c", 0.2729, 0.2101, 0.2441], ["O", "2c", 0.7074, 0.2882, 0.6775], ["O", "2c", 0.7714, 0.285, 0.1815]], "relaxed_in": "r²SCAN", "before_relaxation": {"source": "a guess, made by putting other elements into another crystal's structure, with its cell estimated from like compounds, by learned potentials and a fit to DFT's volumes", "space_group": "Pm", "cell": {"a": 5.289, "b": 7.523, "c": 5.373, "beta": 90.1}, "sites": [["Gd", "1a", 0, 0, 0], ["Gd", "1a", 0.4824, 0, 0.4991], ["Gd", "1b", 0.5002, 0.5, 0.4129], ["Al", "2c", 0.4913, 0.2495, 0.9562], ["Al", "2c", 0.9909, 0.2495, 0.4563], ["Cm", "1b", 0.9818, 0.5, 0.9152], ["O", "1a", 0.5653, 0, 0.9378], ["O", "1a", 0.9173, 0, 0.4399], ["O", "1b", 0.0652, 0.5, 0.4701], ["O", "1b", 0.4211, 0.5, 0.9736], ["O", "2c", 0.2026, 0.2107, 0.7452], ["O", "2c", 0.279, 0.2105, 0.2447], ["O", "2c", 0.7026, 0.2893, 0.6672], ["O", "2c", 0.7782, 0.2869, 0.1687]]}}, "notes_on_the_results": {"notes": ["Through its 10 O, Gd1 shares faces with 2 Gd and 4 Al, edges with 2 Gd, 4 Al and 2 Cm, and corners with 8 Gd. Through its 10 O, Gd2 shares faces with 2 Gd and 4 Al, edges with 4 Gd and 4 Al, and corners with 4 Gd and 4 Cm. Through its 10 O, Gd3 shares faces with 4 Al and 2 Cm, edges with 2 Gd, 4 Al and 2 Cm, and corners with 8 Gd. Through its 6 O, each Al shares faces with 3 Gd and 1 Cm, edges with 3 Gd and 1 Cm, and corners with 6 Al (Al–O–Al 156 to 159°). Through its 10 O, Cm shares faces with 2 Gd and 4 Al, edges with 4 Gd and 4 Al, and corners with 4 Gd and 4 Cm.", "The formation energy is relative to ferromagnetic hcp Gd, fcc Al, antiferromagnetic distorted double hcp Cm and O₂ molecules.", "The relaxed crystal is itself among the listed phases, one built by analogy with a form of SmGd₃Al₄O₁₂.", "Whether the band gap is direct is left open, since the calculated cell is nearly 2 copies of a smaller one, whose bands it folds together."]}, "run_times": {"relaxation_and_ground_state": ["r²SCAN single point, 12 runs (20 atoms, spin-polarised): from 36 s to 85 s (both of those: 36 k-points, light settings) on 4 vCPUs, summing to 10 min.", "r²SCAN single point, 32 runs (spin-polarised): from 12 s (40 atoms, 18 k-points, light settings) to 2.9 min (40 atoms, 100 k-points) on 16 vCPUs, summing to 18 min.", "r²SCAN relaxation (20 atoms, 54 k-points, spin-polarised, 7 steps): 2.3 min on 16 vCPUs (Intel Xeon).", "r²SCAN single point with band energies, 3 runs (20 atoms, spin-polarised): from 24 s (36 k-points, bands at 19 k-points) to 1.8 min (200 k-points, bands at 111 k-points) on 16 vCPUs, summing to 3.2 min.", "r²SCAN+SOC single point with band energies, 2 runs (20 atoms, 36 k-points): 3.3 min (bands at 19 k-points) and 22 min (with a search for the band edges over many further k-points) on 16 vCPUs (Intel Xeon).", "Together these used 14 vCPU-hours."]}}